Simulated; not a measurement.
{"formula": "FeSb2O4", "space_group": "Pbam", "property": "relaxed structure and ground state", "method": {"name": "PBE", "program": "dft", "in_general": "The crystal is relaxed with density functional theory in a plane-wave PAW code, using PBE, a GGA functional, with spin. DFT starts from a learned potential's guess (PET-MAD or PET-OMat) where that lies near the starting structure, and from the starting structure too where the guess goes far. A few collinear magnetic orders are tried wherever a moment survives, and the relaxation keeps the starting symmetry unless such an order lowers it. All this is at 0 K, for perfectly ordered crystals, without zero-point energy, spin–orbit coupling, a Hubbard U or long-range dispersion forces."}, "structure": {"cell": {"a": 8.57, "b": 8.945, "c": 5.877}, "sites": [["Fe", "4e", 0, 0, 0.223], ["Sb", "4g", 0.1573, 0.3276, 0], ["Sb", "4h", 0.178, 0.6758, 0.5], ["O", "4g", 0.1502, 0.1074, 0], ["O", "4h", 0.0959, 0.1373, 0.5], ["O", "8i", 0.1812, 0.8338, 0.249]], "relaxed_in": "PBE", "starting_structure": "a measured one from the Crystallography Open Database", "before_relaxation": {"space_group": "P4_2/mbc", "cell": {"a": 8.59, "c": 5.913}, "sites": [["Fe", "4d", 0, 0.5, 0.25], ["Sb", "8h", 0.1659, 0.1764, 0], ["O", "8g", 0.1794, 0.6794, 0.25], ["O", "8h", 0.1412, 0.3982, 0]]}}, "values": {"volume_Å3_per_atom": 16.09, "density_g_per_cm3": 5.36, "formation_energy_eV_per_atom": -1.162, "band_gap_eV": 0.28, "least_direct_gap_eV": 0.33, "magnetic_order": "antiferromagnetic", "net_spin_moment_μB_per_formula_unit": 0.0, "largest_atomic_spin_moment_μB": 3.33}, "measured": ["Measured at an unlisted temperature, in space group P4_2/mbc: a = 8.590 Å and c = 5.913 Å (Tschermaks Mineralogische und Petrographische Mitteilungen 22, 236, 1975; COD 9009583). The relaxed volume is 3.3% larger. The relaxed crystal is less symmetric than the measured one: its cell's shape differs by strains of up to 3.0%, and its atoms are displaced by up to 0.16 Å."], "notes_on_the_results": {"notes": ["Relaxed FeSb₂O₄: space group Pbam, 28 atoms in the primitive cell, 16.09 Å³ per atom, 5.36 g/cm³", "The crystal began in space group P4_2/mbc with 28 atoms in the primitive cell, and lost some of that symmetry.", "Neighbours: Fe has 6 O (2 at 2.07, 2 at 2.16 and 2 at 2.20 Å) and 1 Fe at 2.62 Å [FeO₆ octahedron, angles 80 to 102°]. Sb1 has 3 O (1 at 1.97 and 2 at 2.02 Å) [SbO₃ trigonal pyramid]. Sb2 has 3 O (1 at 1.97 and 2 at 2.04 Å) [SbO₃ trigonal pyramid]. O1 has 1 Sb at 1.97 Å and 2 Fe at 2.07 Å. O2 has 1 Sb at 1.97 Å and 2 Fe at 2.20 Å. O3 has 2 Sb at 2.02 and 2.04 Å and 1 Fe at 2.16 Å. The shortest Fe–Sb distance is 3.48 Å and Sb–Sb 3.53 Å.", "Formation energy: −1.162 eV per atom, from ferromagnetic bcc Fe (space group Im-3m), rhombohedral Sb (space group R-3m) and O₂ molecules.", "Magnetism: antiferromagnetic, with no net moment. Spins are parallel out to 5.88 Å, and opposed in all of the Fe–Fe pairs at 6.19 Å and in all at 6.73 Å. The spins form alternating (010) layers, 4.5 Å apart. In the usual tetragonal axes of the undistorted crystal, they are (100) layers. The moments within atomic spheres, whose radii are about 0.4 of each atom's shortest bond and so grow with it, are Fe ±3.33, O2 ±0.07, O1 ±0.10 μB.", "This is the lowest state found from 11 collinear starts. On the structure to which parallel spins first relaxed, rougher runs with fewer k-points give the states these energies in meV per Fe, by the share of Fe–Fe pairs that are opposed: this order (none at 2.96 Å, none at 5.93 Å and all at 6.17 Å), −7.9; none at 2.96 Å, none at 5.93 Å and half at 6.17 Å, −1.7; parallel, 0; half at 2.96 Å, none at 5.93 Å and half at 6.17 Å, +38; all at 2.96 Å, none at 5.93 Å and none at 6.17 Å, +76. With each relaxed and with the full k-points, this state lies 16.8 meV per Fe below parallel spins. The list leaves out further states, from +57 up.", "Parallel spins gain 22 meV per Fe by a distortion that changes the crystal's symmetry, to which an opposed order led, and the comparison allows for that.", "Band gap (PBE): 0.28 eV, indirect, from the zone-boundary point k = (0.5, 0, 0.5) to the zone-boundary point k = (0, 0.5, 0). The least direct gap is 0.33 eV, at a point near k = (0.25, 0.33, 0). Here k is in the reciprocal axes of the conventional cell."]}, "run_times": {"this_calculation": ["The learned potential PET-OMat, first guess at the structure, which DFT may not use (28 atoms): 13 s on 4 vCPUs (AMD EPYC).", "PBE single point, 10 runs (28 atoms): from 11 s (54 k-points, light settings) to 57 s (54 k-points, spin-polarised, light settings) on 4 vCPUs (AMD EPYC), summing to 4.2 min.", "PBE single point, 15 runs (spin-polarised): from 15 s to 2.0 min (both of those: 56 atoms, 36 k-points, light settings) on 16 vCPUs, summing to 11 min.", "PBE relaxation, 4 runs (spin-polarised): from 28 s (28 atoms, 90 k-points, 7 steps) to 2.7 min (56 atoms, 54 k-points, 9 steps) on 16 vCPUs, summing to 5.1 min.", "PBE single point with band energies, 3 runs (28 atoms, 90 k-points, spin-polarised): from 33 s (bands at 11 k-points) to 62 s (bands at 45 k-points) on 16 vCPUs, summing to 2.5 min.", "Together these used 5.4 vCPU-hours."]}}